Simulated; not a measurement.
{"formula": "Cs3EuF7", "space_group": "Cm", "property": "orbital make-up of the electronic states", "method": {"name": "r²SCAN, with Löwdin's projections of the states", "program": "our DFT code", "known_error": "In our tests on 61 crystals, our DFT code and VASP agreed within 0.05 eV on a centre and 1 point on a share nine times in ten, but another choice of orbitals often changes a share by 10 to 60% of itself, and typically moves a centre by 0.1 eV, or by 0.3 for an early metal's d and 0.7 for a metal's p."}, "notes": ["Our DFT code projects the states on free atoms' orbitals, made orthogonal by Löwdin's method, and our own script averages over energy, so counts and shares are approximate.", "A shell's centre is the mean energy of the middle 80% of its filled states, over all its element's atoms, and its marks are the means around their 10% and 90% points. Its count includes its share of the bonds, so a formally empty shell has one too.", "What a shell has below the lowest energy that is counted, as in the 2s bands of N, O and F, is left out, so its count can be short.", "Energies are from the valence-band top, and states are counted down to −12 eV, or −17 for Cs 5p. A shell may have gaps between its marks, so its centre is a mean and needn't be a level. Weight in a distant band can pull a mark far out, and the centre too.", "The shares of the highest filled and the lowest empty state are means over any states that are degenerate with them. Those within 0.3 eV can differ, since a flatter band nearby can outweigh that state.", "The rest of the states lies in shells that aren't named, such as most elements' outer s, or in no orbital, as between the atoms. Most metals' empty p shells aren't projected on, so their neighbours' counts and shares take in part of that weight.", "The empty d shell of Cs isn't projected on, so the other atoms' shares take in part of that weight.", "The d shell of Eu is wide enough to take in part of the neighbours' states, so its weight in the filled states can be too high.", "These states are calculated without spin–orbit coupling, which would split Cs 5p and Eu 4f.", "The remaining notes are on the crystal's structure and ground state.", "r²SCAN puts Eu's filled 4f levels too high, which narrows the gap of a compound of divalent Eu or closes it, and its volume can be 5% too small. It also binds trivalent Eu too weakly, by about 0.6 eV for each Eu atom beyond its usual error, in our test against measurement.", "Beside the open 4f shell of trivalent Ce, Eu or Yb, the gap in r²SCAN usually opens at the 4f levels, and was 4 to 8 times too narrow in our tests on five oxides.", "r²SCAN can choose the wrong magnetic order, or give one to a crystal that really has none."], "caution": "The crystal's structure or ground state is in some doubt; see the notes after the results.", "structure": {"cell": {"a": 9.455, "b": 8.89, "c": 7.676, "beta": 125.14}, "sites": [["Cs", "2a", 0, 0, 0], ["Cs", "4b", 0.0059, 0.2617, 0.4939], ["Eu", "2a", 0.5439, 0, 0.0235], ["F", "2a", 0.3725, 0, 0.1318], ["F", "2a", 0.6293, 0, 0.8056], ["F", "2a", 0.8391, 0, 0.2296], ["F", "4b", 0.1323, 0.2992, 0.2266], ["F", "4b", 0.3838, 0.1729, 0.7887]], "relaxed_in": "r²SCAN", "starting_structure": "a guess, made by putting other elements into another crystal's structure, and relaxing or resizing it with learned potentials"}, "values": {"filled_shells": {"Cs 5p": {"electrons_per_atom": 5.9, "centre_eV": -4.82, "lower_mark_eV": -5.1, "upper_mark_eV": -3.6}, "Eu 5d": {"electrons_per_atom": 1.1, "centre_eV": -2.01, "lower_mark_eV": -3.5, "upper_mark_eV": -1.6}, "Eu 4f": {"electrons_per_atom": 5.9, "centre_eV": -1.62, "lower_mark_eV": -2.4, "upper_mark_eV": -0.7}, "F 2p": {"electrons_per_atom": 5.6, "centre_eV": -1.21, "lower_mark_eV": -2.3, "upper_mark_eV": -0.3}}, "shares_within_0.3_eV_of_the_valence_band_top_percent": {"F 2p": 90, "Eu 4f": 5, "the rest": 4}, "shares_within_0.3_eV_of_the_conduction_band_bottom_percent": {"Eu 4f": 60, "F 2p": 37, "the rest": 3}, "shares_of_the_highest_filled_state_percent": {"F 2p": 91, "Eu 4f": 5, "the rest": 5}, "shares_of_the_lowest_empty_state_percent": {"Eu 4f": 63, "F 2p": 34, "the rest": 3}, "other_spins_edge_below_the_valence_band_top_eV": 0.13, "other_spins_edge_above_the_conduction_band_bottom_eV": 3.82, "top_and_bottom_have_opposite_spins": false}, "ground_state": {"method": "r²SCAN", "program": "our DFT code", "energy_above_hull_meV_per_atom": 5, "magnetic_order": "ferromagnetic", "kind_of_order_is_decided_in_this_method": false}, "notes_on_the_results": {"notes": ["The highest energy at which Cs 5p holds most of the states is −4.49 eV, and the next band begins 1.85 eV above that.", "The remaining notes are on the crystal's structure and ground state.", "Its Eu has a moment of about 6 μB, which marks it as trivalent, or nearly so. The real trivalent ion has no moment in its ground state, since its orbital moment, which is left out here, cancels its spin. r²SCAN also puts its one empty majority-spin 4f level at or just above the Fermi level, which closes any real gap or makes it far too narrow.", "The magnetic order is undecided, since the lowest states are too close to rank with confidence."]}, "run_times": {"this_property": ["Our DFT code, r²SCAN single point with density of states (11 atoms, 5×5×5 k-mesh, 900-point k-mesh for the density of states, spin-polarised): 2.4 min on 16 vCPUs (Intel Xeon)."]}}